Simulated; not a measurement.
{"formula": "BaMgGa", "space_group": "P-62m", "property": "orbital make-up of the electronic states", "method": {"name": "r²SCAN, with Löwdin's projections of the states", "program": "our DFT code", "known_error": "In our tests on 61 crystals, our DFT code and VASP agreed within 0.05 eV on a centre and 1 point on a share nine times in ten, but another choice of orbitals often changes a share by 10 to 60% of itself, and typically moves a centre by 0.1 eV, or by 0.3 for an early metal's d and 0.7 for a metal's p."}, "notes": ["Our DFT code projects the states on free atoms' orbitals, made orthogonal by Löwdin's method, and our own script averages over energy, so counts and shares are approximate.", "A shell's centre is the mean energy of the middle 80% of its filled states, over all its element's atoms, and its marks are the means around their 10% and 90% points. Its count includes its share of the bonds, so a formally empty shell has one too.", "Energies are from the Fermi level, and states are counted down to −17 eV. A shell may have gaps between its marks, so its centre is a mean and needn't be a level. Weight in a distant band can pull a mark far out, and the centre too.", "Densities of states are of both spins, and are converged to about 5%, except beside narrow peaks and in dips. Those at the Fermi level are averaged over about 0.1 eV, so beside a steep edge they take in its tail.", "The rest of the states lies in shells that aren't named, such as most elements' outer s, or in no orbital, as between the atoms. Most metals' empty p shells aren't projected on, so their neighbours' counts and shares take in part of that weight.", "The empty d shell of Ba is projected on for the shares, and not for the counts.", "The d shell of Ba is wide enough to take in part of the neighbours' states, so its weight at the Fermi level can be too high.", "These states are calculated without spin–orbit coupling, which would split Ba 5p."], "caution": "The crystal's structure or ground state is in some doubt; see the notes after the results.", "values": {"filled_shells": {"Ba 5p": {"electrons_per_atom": 5.9, "centre_eV": -13.66, "lower_mark_eV": -13.9, "upper_mark_eV": -13.5}, "Ga 4s": {"electrons_per_atom": 1.7, "centre_eV": -5.66, "lower_mark_eV": -6.5, "upper_mark_eV": -3.4}, "Ga 4p": {"electrons_per_atom": 3.3, "centre_eV": -1.14, "lower_mark_eV": -3.9, "upper_mark_eV": -0.2}}, "states_at_the_fermi_level_per_eV_per_atom": 0.42, "mean_states_per_eV_per_atom_in_ranges_from_the_fermi_level": {"−1.5 to 0 eV": 0.67, "−0.3 to 0 eV": 0.76, "0 to 0.3 eV": 0.41, "0 to 1.5 eV": 0.5}, "shares_at_the_fermi_level_percent": {"Ga 4p": 57, "Ba 5d": 33, "Ga 4s": 1, "the rest": 10}, "states_at_the_fermi_level_per_eV_per_atom_of_its_element": {"Ba 5d": 0.41, "Ga 4s": 0.013, "Ga 4p": 0.72}}, "structure": {"cell": {"a": 8.119, "c": 4.797}, "sites": [["Ba", "3f", 0.4235, 0, 0], ["Mg", "3g", 0.7716, 0, 0.5], ["Ga", "1a", 0, 0, 0], ["Ga", "2d", "1/3", "2/3", 0.5]], "relaxed_in": "r²SCAN", "starting_structure": "a calculated one from the Alexandria database"}, "ground_state": {"method": "r²SCAN", "program": "our DFT code", "energy_above_hull_meV_per_atom": 74, "magnetic_order": "antiferromagnetic"}, "notes_on_the_results": {"notes": ["Within 1.5 eV of the Fermi level the density of states, per eV and atom and averaged over about 0.1 eV, is highest (1.00) at −0.25 eV. It stays above half of that from −1.03 to −0.08 eV. Within 1.5 eV of the Fermi level it is lowest (0.21) at the lower end of that range.", "The remaining notes are on the crystal's structure and ground state.", "The crystal lies 74 meV per atom above another structure of this formula, one from OQMD in space group P4/nmm.", "DFT often gives a metal weak moments that the real one lacks, so this one's may not be real."]}, "run_times": {"this_property": ["Our DFT code, r²SCAN single point with density of states, 2 runs (18 atoms, 100 k-points, 700-point k-mesh for the density of states, spin-polarised): 49 to 85 s each on 16 vCPUs.", "Of these, the runs added for the analysis of the shells (methods run: r²SCAN) used 23 vCPU-minutes.", "Of these, the runs added for the analysis of the Fermi level (methods run: r²SCAN) used 13 vCPU-minutes.", "A calculation may also rest on runs that weren't added for it."]}}